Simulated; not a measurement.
{"material": "amorphous Zr₀.₉Hf₀.₁O₂ on 4H-SiC", "family": "amorphous insulators on GaN and silicon carbide", "design": {"channel": "4H-SiC", "host": "Zr", "guest": "Hf", "share": 0.1, "nitrogen": 0}, "what": "one periodic stack of amorphous Zr₀.₉Hf₀.₁O₂ and 4H-SiC(0001), with two interfaces", "formula": "Hf3Zr28C120H24O74Si120", "method": "Quenched from the melt with the learned potential PET-MAD, and partly relaxed in r²SCAN with the channel's inner planes held. The barriers use this stack's line-up, HSE06 edges for the channel, and dielectric-dependent PBE0 edges for the vibrating glass. The channel is two mirrored halves, whose backs are capped with hydrogen and face each other across a gap.", "check_against_measurements": {"summary": "Barriers for holes were compared with 18 photoemission values from three groups, mostly of simple oxides on GaN. A change of insulator within one group's values was 0.63 eV off, against 1.03 eV for predicting no change, but among the metal oxides alone it was hardly better than predicting no change. Barriers for electrons failed the same check (1.6 eV off, no better than no change), and oxynitrides, the interface's own dipole and the other properties are unchecked.", "properties": {"barrier for holes": {"bar": "missed, with an error in a change of 0.63 eV, where 0.5 was allowed and predicting no change gives 1.03", "least_change_taken_as_resolved": "0.65 eV"}}, "failed": {"barrier for electrons": "an error in a change of 1.63 eV, against a bar of 0.50 and 1.60 for predicting no change"}}, "known_limit": "Against 12 measured cases on GaN and SiC, ten of this method's conduction edges were within about 0.8 eV, as often high as low. MgO's was about 3 eV too low, and that of an oxide of Al and Ti 1.5 eV too high. So a change in the barrier for electrons between insulators was no better than predicting none.", "caveats": ["By our own rule, a cell is partly crystallised if its cations' strongest Bragg peak is over half a perfect crystal's. Glassy ones have 0.15 to 0.4 of it, and some lie between.", "The hybrid's gaps of these glasses can miss those of real films by about 2 eV either way. Silica's is 9.9 eV against a measured 8.9 (Afanas'ev and Stesmans, 2000), and MgO's barriers on GaN are 2.3 eV for holes and 0.1 for electrons, against a measured 1.2 and 2.8 (Supardan and colleagues, 2019)."], "quench_ps": 13.8, "partly_crystallised": false, "strongest_bragg_peak_of_the_cations": 0.25, "barriers_ev": {"electrons": 0.64, "holes": 1.8}, "r2scan_gap_at_one_k_point_ev": 3.053, "largest_force_left_ev_angstrom": 0.079, "structure_from_learned_potential": {"lattice_angstrom": [[9.228, 5.328, 0.0], [-9.228, 5.328, 0.0], [0.0, 0.0, 43.791]], "sites_fractional": [["Si", 0.0001, 0.5065, 0.6254], ["Si", 0.1696, 0.8403, 0.6258], ["Si", 0.0011, 0.0045, 0.6263], ["Si", 0.1654, 0.3381, 0.6261], ["Si", 0.3358, 0.6689, 0.6262], ["Si", 0.3346, 0.1699, 0.626], ["Si", 0.4994, 0.5013, 0.6247], ["Si", 0.6657, 0.8373, 0.6283], ["Si", 0.5014, 0.0036, 0.6267], ["Si", 0.666, 0.3372, 0.625], ["Si", 0.8353, 0.6731, 0.6267], ["Si", 0.8312, 0.1712, 0.6272], ["C", 0.1687, 0.6709, 0.6122], ["C", 0.3359, 0.0038, 0.6117], ["C", 0.1673, 0.1714, 0.6121], ["C", 0.332, 0.5017, 0.6112], ["C", 0.5007, 0.8362, 0.6124], ["C", 0.4998, 0.3354, 0.6111], ["C", 0.6678, 0.672, 0.6124], ["C", 0.8323, 0.0037, 0.6132], ["C", 0.6666, 0.1696, 0.6117], ["C", 0.834, 0.5053, 0.6116], ["C", 0.0017, 0.8384, 0.6116], ["C", 0.998, 0.3372, 0.6121], ["Si", 0.1671, 0.6673, 0.5685], ["Si", 0.3339, 0.0006, 0.5685], ["Si", 0.1668, 0.1675, 0.5686], ["Si", 0.3328, 0.5001, 0.5682], ["Si", 0.5002, 0.8337, 0.5688], ["Si", 0.4998, 0.3333, 0.5681], ["Si", 0.6672, 0.6682, 0.5688], ["Si", 0.8327, 0.0004, 0.5691], ["Si", 0.6666, 0.1668, 0.5685], ["Si", 0.8335, 0.5011, 0.5683], ["Si", 0.0002, 0.8343, 0.5685], ["Si", 0.9993, 0.3337, 0.5685], ["C", 0.1667, 0.5, 0.554], ["C", 0.3333, 0.8333, 0.554], ["C", 0.1667, 1.0, 0.554], ["C", 0.3333, 0.3333, 0.554], ["C", 0.5, 0.6667, 0.554], ["C", 0.5, 0.1667, 0.554], ["C", 0.6667, 0.5, 0.554], ["C", 0.8333, 0.8333, 0.554], ["C", 0.6667, 1.0, 0.554], ["C", 0.8333, 0.3333, 0.554], ["C", 0.0, 0.6667, 0.554], ["C", 0.0, 0.1667, 0.554], ["Si", 0.1667, 0.5, 0.5108], ["Si", 0.3333, 0.8333, 0.5108], ["Si", 0.1667, 1.0, 0.5108], ["Si", 0.3333, 0.3333, 0.5108], ["Si", 0.5, 0.6667, 0.5108], ["Si", 0.5, 0.1667, 0.5108], ["Si", 0.6667, 0.5, 0.5108], ["Si", 0.8333, 0.8333, 0.5108], ["Si", 0.6667, 1.0, 0.5108], ["Si", 0.8333, 0.3333, 0.5108], ["Si", 0.0, 0.6667, 0.5108], ["Si", 0.0, 0.1667, 0.5108], ["C", 0.1667, 0.6667, 0.4964], ["C", 0.3333, 0.0, 0.4964], ["C", 0.1667, 0.1667, 0.4964], ["C", 0.3333, 0.5, 0.4964], ["C", 0.5, 0.8333, 0.4964], ["C", 0.5, 0.3333, 0.4964], ["C", 0.6667, 0.6667, 0.4964], ["C", 0.8333, 0.0, 0.4964], ["C", 0.6667, 0.1667, 0.4964], ["C", 0.8333, 0.5, 0.4964], ["C", 0.0, 0.8333, 0.4964], ["C", 0.0, 0.3333, 0.4964], ["Si", 0.1667, 0.6667, 0.4533], ["Si", 0.3333, 0.0, 0.4533], ["Si", 0.1667, 0.1667, 0.4533], ["Si", 0.3333, 0.5, 0.4533], ["Si", 0.5, 0.8333, 0.4533], ["Si", 0.5, 0.3333, 0.4533], ["Si", 0.6667, 0.6667, 0.4533], ["Si", 0.8333, 0.0, 0.4533], ["Si", 0.6667, 0.1667, 0.4533], ["Si", 0.8333, 0.5, 0.4533], ["Si", 0.0, 0.8333, 0.4533], ["Si", 0.0, 0.3333, 0.4533], ["C", 1.0, 0.5, 0.439], ["C", 0.1667, 0.8333, 0.439], ["C", 0.0, 0.0, 0.439], ["C", 0.1667, 0.3333, 0.439], ["C", 0.3333, 0.6667, 0.439], ["C", 0.3333, 0.1667, 0.439], ["C", 0.5, 0.5, 0.439], ["C", 0.6667, 0.8333, 0.439], ["C", 0.5, 1.0, 0.439], ["C", 0.6667, 0.3333, 0.439], ["C", 0.8333, 0.6667, 0.439], ["C", 0.8333, 0.1667, 0.439], ["Si", 1.0, 0.5, 0.3958], ["Si", 0.1667, 0.8333, 0.3958], ["Si", 0.0, 0.0, 0.3958], ["Si", 0.1667, 0.3333, 0.3958], ["Si", 0.3333, 0.6667, 0.3958], ["Si", 0.3333, 0.1667, 0.3958], ["Si", 0.5, 0.5, 0.3958], ["Si", 0.6667, 0.8333, 0.3958], ["Si", 0.5, 1.0, 0.3958], ["Si", 0.6667, 0.3333, 0.3958], ["Si", 0.8333, 0.6667, 0.3958], ["Si", 0.8333, 0.1667, 0.3958], ["C", 0.1667, 0.6667, 0.3814], ["C", 0.3333, 0.0, 0.3814], ["C", 0.1667, 0.1667, 0.3814], ["C", 0.3333, 0.5, 0.3814], ["C", 0.5, 0.8333, 0.3814], ["C", 0.5, 0.3333, 0.3814], ["C", 0.6667, 0.6667, 0.3814], ["C", 0.8333, 0.0, 0.3814], ["C", 0.6667, 0.1667, 0.3814], ["C", 0.8333, 0.5, 0.3814], ["C", 0.0, 0.8333, 0.3814], ["C", 0.0, 0.3333, 0.3814], ["H", 0.1667, 0.6667, 0.357], ["H", 0.3333, 0.0, 0.357], ["H", 0.1667, 0.1667, 0.357], ["H", 0.3333, 0.5, 0.357], ["H", 0.5, 0.8333, 0.357], ["H", 0.5, 0.3333, 0.357], ["H", 0.6667, 0.6667, 0.357], ["H", 0.8333, 0.0, 0.357], ["H", 0.6667, 0.1667, 0.357], ["H", 0.8333, 0.5, 0.357], ["H", 0.0, 0.8333, 0.357], ["H", 0.0, 0.3333, 0.357], ["Si", 0.9987, 0.5022, 0.9976], ["Si", 0.1708, 0.8359, 0.9991], ["Si", 0.0012, 0.0038, 0.9994], ["Si", 0.1677, 0.3355, 0.0001], ["Si", 0.3317, 0.6658, 0.9995], ["Si", 0.3347, 0.1693, 0.9999], ["Si", 0.5026, 0.5058, 0.0006], ["Si", 0.6694, 0.8379, 0.0012], ["Si", 0.5049, 0.0032, 0.0018], ["Si", 0.6661, 0.3336, 0.9988], ["Si", 0.8328, 0.6682, 0.9997], ["Si", 0.8355, 0.1693, 0.9984], ["C", 0.1659, 0.6667, 0.0135], ["C", 0.3359, 0.0028, 0.0144], ["C", 0.1681, 0.1692, 0.0141], ["C", 0.3339, 0.5014, 0.0143], ["C", 0.4992, 0.8325, 0.0143], ["C", 0.5017, 0.3372, 0.0136], ["C", 0.6679, 0.6705, 0.0149], ["C", 0.835, 0.004, 0.0143], ["C", 0.6712, 0.1709, 0.0145], ["C", 0.8328, 0.5006, 0.0133], ["C", 0.0022, 0.8359, 0.013], ["C", 0.0006, 0.336, 0.0131], ["Si", 0.1661, 0.6663, 0.057], ["Si", 0.3335, 0.0004, 0.0574], ["Si", 0.1668, 0.167, 0.0573], ["Si", 0.3333, 0.5002, 0.0575], ["Si", 0.4995, 0.8327, 0.0576], ["Si", 0.5006, 0.334, 0.0572], ["Si", 0.6669, 0.6672, 0.0577], ["Si", 0.8337, 0.0011, 0.0574], ["Si", 0.6681, 0.1679, 0.0575], ["Si", 0.8333, 0.4998, 0.0569], ["Si", 0.0005, 0.8338, 0.0568], ["Si", 0.9997, 0.3338, 0.0569], ["C", 0.1667, 0.5, 0.0717], ["C", 0.3333, 0.8333, 0.0717], ["C", 0.1667, 1.0, 0.0717], ["C", 0.3333, 0.3333, 0.0717], ["C", 0.5, 0.6667, 0.0717], ["C", 0.5, 0.1667, 0.0717], ["C", 0.6667, 0.5, 0.0717], ["C", 0.8333, 0.8333, 0.0717], ["C", 0.6667, 1.0, 0.0717], ["C", 0.8333, 0.3333, 0.0717], ["C", 0.0, 0.6667, 0.0717], ["C", 0.0, 0.1667, 0.0717], ["Si", 0.1667, 0.5, 0.115], ["Si", 0.3333, 0.8333, 0.115], ["Si", 0.1667, 1.0, 0.115], ["Si", 0.3333, 0.3333, 0.115], ["Si", 0.5, 0.6667, 0.115], ["Si", 0.5, 0.1667, 0.115], ["Si", 0.6667, 0.5, 0.115], ["Si", 0.8333, 0.8333, 0.115], ["Si", 0.6667, 1.0, 0.115], ["Si", 0.8333, 0.3333, 0.115], ["Si", 0.0, 0.6667, 0.115], ["Si", 0.0, 0.1667, 0.115], ["C", 0.1667, 0.6667, 0.1294], ["C", 0.3333, 0.0, 0.1294], ["C", 0.1667, 0.1667, 0.1294], ["C", 0.3333, 0.5, 0.1294], ["C", 0.5, 0.8333, 0.1294], ["C", 0.5, 0.3333, 0.1294], ["C", 0.6667, 0.6667, 0.1294], ["C", 0.8333, 0.0, 0.1294], ["C", 0.6667, 0.1667, 0.1294], ["C", 0.8333, 0.5, 0.1294], ["C", 0.0, 0.8333, 0.1294], ["C", 0.0, 0.3333, 0.1294], ["Si", 0.1667, 0.6667, 0.1725], ["Si", 0.3333, 0.0, 0.1725], ["Si", 0.1667, 0.1667, 0.1725], ["Si", 0.3333, 0.5, 0.1725], ["Si", 0.5, 0.8333, 0.1725], ["Si", 0.5, 0.3333, 0.1725], ["Si", 0.6667, 0.6667, 0.1725], ["Si", 0.8333, 0.0, 0.1725], ["Si", 0.6667, 0.1667, 0.1725], ["Si", 0.8333, 0.5, 0.1725], ["Si", 0.0, 0.8333, 0.1725], ["Si", 0.0, 0.3333, 0.1725], ["C", 1.0, 0.5, 0.1867], ["C", 0.1667, 0.8333, 0.1867], ["C", 0.0, 0.0, 0.1867], ["C", 0.1667, 0.3333, 0.1867], ["C", 0.3333, 0.6667, 0.1867], ["C", 0.3333, 0.1667, 0.1867], ["C", 0.5, 0.5, 0.1867], ["C", 0.6667, 0.8333, 0.1867], ["C", 0.5, 1.0, 0.1867], ["C", 0.6667, 0.3333, 0.1867], ["C", 0.8333, 0.6667, 0.1867], ["C", 0.8333, 0.1667, 0.1867], ["Si", 1.0, 0.5, 0.23], ["Si", 0.1667, 0.8333, 0.23], ["Si", 0.0, 0.0, 0.23], ["Si", 0.1667, 0.3333, 0.23], ["Si", 0.3333, 0.6667, 0.23], ["Si", 0.3333, 0.1667, 0.23], ["Si", 0.5, 0.5, 0.23], ["Si", 0.6667, 0.8333, 0.23], ["Si", 0.5, 1.0, 0.23], ["Si", 0.6667, 0.3333, 0.23], ["Si", 0.8333, 0.6667, 0.23], ["Si", 0.8333, 0.1667, 0.23], ["C", 0.1667, 0.6667, 0.2444], ["C", 0.3333, 0.0, 0.2444], ["C", 0.1667, 0.1667, 0.2444], ["C", 0.3333, 0.5, 0.2444], ["C", 0.5, 0.8333, 0.2444], ["C", 0.5, 0.3333, 0.2444], ["C", 0.6667, 0.6667, 0.2444], ["C", 0.8333, 0.0, 0.2444], ["C", 0.6667, 0.1667, 0.2444], ["C", 0.8333, 0.5, 0.2444], ["C", 0.0, 0.8333, 0.2444], ["C", 0.0, 0.3333, 0.2444], ["H", 0.1667, 0.6667, 0.2688], ["H", 0.3333, 0.0, 0.2688], ["H", 0.1667, 0.1667, 0.2688], ["H", 0.3333, 0.5, 0.2688], ["H", 0.5, 0.8333, 0.2688], ["H", 0.5, 0.3333, 0.2688], ["H", 0.6667, 0.6667, 0.2688], ["H", 0.8333, 0.0, 0.2688], ["H", 0.6667, 0.1667, 0.2688], ["H", 0.8333, 0.5, 0.2688], ["H", 0.0, 0.8333, 0.2688], ["H", 0.0, 0.3333, 0.2688], ["O", 0.004, 0.0153, 0.6638], ["O", 0.1717, 0.0127, 0.8446], ["O", 0.6991, 0.123, 0.7793], ["Zr", 0.0125, 0.1602, 0.6938], ["O", 0.6603, 0.1698, 0.9138], ["O", 0.7433, 0.4332, 0.8953], ["Hf", 0.4431, 0.6652, 0.8659], ["O", 0.1087, 0.7453, 0.8953], ["O", 0.354, 0.2763, 0.784], ["Zr", 0.0214, 0.161, 0.9297], ["O", 0.1953, 0.2024, 0.7173], ["Zr", 0.2987, 0.0733, 0.7037], ["O", 0.3302, 0.523, 0.7185], ["O", 0.8405, 0.0472, 0.9046], ["Zr", 0.4932, 0.1331, 0.769], ["O", 0.8856, 0.7512, 0.8452], ["O", 0.5949, 0.6345, 0.8412], ["O", 0.8556, 0.5368, 0.7189], ["O", 0.5384, 0.8069, 0.7242], ["Zr", 0.5313, 0.6428, 0.6939], ["O", 0.432, 0.9014, 0.7797], ["O", 0.6542, 0.8365, 0.6665], ["O", 0.657, 0.3177, 0.9609], ["O", 0.9667, 0.3186, 0.9035], ["O", 0.2644, 0.0117, 0.7765], ["O", 0.078, 0.2629, 0.7801], ["Zr", 0.6112, 0.9942, 0.8196], ["O", 0.9873, 0.499, 0.96], ["Zr", 0.1622, 0.109, 0.8021], ["O", 0.7335, 0.6309, 0.7883], ["O", 0.5291, 0.5371, 0.9019], ["O", 0.4338, 0.5331, 0.7779], ["O", 0.9997, 0.3457, 0.7138], ["O", 0.4965, 0.5019, 0.6615], ["O", 0.1127, 0.8973, 0.7214], ["O", 0.0186, 0.7091, 0.7759], ["Zr", 0.2112, 0.8117, 0.7587], ["O", 0.1713, 0.3404, 0.9621], ["Zr", 0.6139, 0.9998, 0.702], ["Zr", 0.1385, 0.4511, 0.8052], ["O", 0.8401, 0.1696, 0.9601], ["O", 0.8299, 0.1787, 0.6657], ["O", 0.0025, 0.516, 0.6644], ["O", 0.3244, 0.6526, 0.9615], ["O", 0.8346, 0.7426, 0.9022], ["O", 0.8393, 0.0596, 0.7218], ["O", 0.4163, 0.9287, 0.915], ["Zr", 0.8334, 0.5304, 0.766], ["O", 0.6281, 0.8307, 0.7932], ["O", 0.512, 0.0063, 0.6642], ["Zr", 0.5831, 0.2455, 0.8577], ["O", 0.9357, 0.4152, 0.7733], ["O", 0.8127, 0.6639, 0.963], ["O", 0.4256, 0.3193, 0.8437], ["Zr", 0.65, 0.9789, 0.9277], ["O", 0.3377, 0.6562, 0.664], ["Hf", 0.1758, 0.5248, 0.6939], ["Zr", 0.5377, 0.4528, 0.8064], ["O", 0.22, 0.3138, 0.906], ["O", 0.1874, 0.835, 0.9621], ["O", 0.7117, 0.1589, 0.8539], ["O", 0.9817, 0.3811, 0.8352], ["O", 0.4462, 0.2329, 0.7303], ["O", 0.3366, 0.1643, 0.6629], ["O", 0.8105, 0.0042, 0.8341], ["Zr", 0.7153, 0.5831, 0.8703], ["O", 0.1494, 0.3436, 0.6639], ["O", 0.6993, 0.2028, 0.7227], ["O", 0.2966, 0.5339, 0.8362], ["O", 0.1128, 0.2187, 0.841], ["O", 0.6272, 0.3587, 0.7774], ["Zr", 0.0355, 0.8628, 0.878], ["O", 0.5748, 0.5382, 0.7243], ["O", 0.0013, 0.0219, 0.9626], ["O", 0.8505, 0.6838, 0.6639], ["Zr", 0.8347, 0.366, 0.9272], ["O", 0.1712, 0.8461, 0.6633], ["Zr", 0.6816, 0.6916, 0.9341], ["Zr", 0.4688, 0.133, 0.9341], ["O", 0.6961, 0.4407, 0.837], ["O", 0.1574, 0.6761, 0.7165], ["Zr", 0.243, 0.7503, 0.9269], ["Zr", 0.9197, 0.2056, 0.8598], ["Zr", 0.0138, 0.7278, 0.6941], ["O", 0.6742, 0.8452, 0.9632], ["O", 0.4219, 0.1799, 0.8922], ["Zr", 0.3815, 0.3775, 0.7412], ["O", 0.4176, 0.9858, 0.7246], ["O", 0.3435, 0.17, 0.9626], ["O", 0.2945, 0.6082, 0.9025], ["O", 0.6746, 0.3407, 0.6622], ["Hf", 0.4568, 0.7279, 0.7664], ["Zr", 0.3359, 0.4891, 0.9319], ["Zr", 0.8139, 0.3592, 0.6931], ["O", 0.5066, 0.1255, 0.819], ["Zr", 0.2548, 0.2056, 0.8715], ["O", 0.5851, 0.7915, 0.9072], ["Zr", 0.8044, 0.8255, 0.8106], ["Zr", 0.886, 0.2189, 0.7574], ["O", 0.9747, 0.9622, 0.7872], ["O", 0.5044, 0.5248, 0.9625], ["O", 0.4786, 0.8454, 0.8491], ["O", 0.239, 0.6341, 0.7759], ["O", 0.0944, 0.0451, 0.9014], ["O", 0.5236, 0.01, 0.9648]]}, "structure_after_r2scan": {"lattice_angstrom": [[9.228, 5.328, 0.0], [-9.228, 5.328, 0.0], [0.0, 0.0, 43.791]], "sites_fractional": [["Si", 0.9993, 0.5017, 0.6254], ["Si", 0.169, 0.8363, 0.6259], ["Si", 1.0, 0.9995, 0.6258], ["Si", 0.1646, 0.3326, 0.6258], ["Si", 0.3343, 0.6639, 0.6264], ["Si", 0.3337, 0.1654, 0.626], ["Si", 0.498, 0.4965, 0.6244], ["Si", 0.6638, 0.8319, 0.6283], ["Si", 0.5005, 0.9994, 0.6266], ["Si", 0.6656, 0.333, 0.6249], ["Si", 0.8341, 0.6684, 0.6265], ["Si", 0.8309, 0.1664, 0.6265], ["C", 0.1678, 0.6672, 0.6125], ["C", 0.3348, 0.9997, 0.6116], ["C", 0.1667, 0.1671, 0.6119], ["C", 0.3312, 0.4978, 0.6111], ["C", 0.4993, 0.832, 0.6124], ["C", 0.4993, 0.3314, 0.611], ["C", 0.6667, 0.6676, 0.6124], ["C", 0.8311, 0.9989, 0.6129], ["C", 0.6658, 0.1656, 0.6116], ["C", 0.8334, 0.5014, 0.6116], ["C", 0.001, 0.834, 0.6116], ["C", 0.9979, 0.3336, 0.612], ["Si", 0.167, 0.6668, 0.5687], ["Si", 0.3337, 0.9998, 0.5685], ["Si", 0.1669, 0.1669, 0.5686], ["Si", 0.3326, 0.4994, 0.5682], ["Si", 0.4999, 0.8329, 0.5689], ["Si", 0.4997, 0.3326, 0.5682], ["Si", 0.6671, 0.6675, 0.5688], ["Si", 0.8322, 0.9994, 0.569], ["Si", 0.6664, 0.1661, 0.5685], ["Si", 0.8335, 0.5004, 0.5684], ["Si", 0.0002, 0.8335, 0.5685], ["Si", 0.9993, 0.3332, 0.5685], ["C", 0.1667, 0.5, 0.554], ["C", 0.3333, 0.8333, 0.554], ["C", 0.1667, 1.0, 0.554], ["C", 0.3333, 0.3333, 0.554], ["C", 0.5, 0.6667, 0.554], ["C", 0.5, 0.1667, 0.554], ["C", 0.6667, 0.5, 0.554], ["C", 0.8333, 0.8333, 0.554], ["C", 0.6667, 1.0, 0.554], ["C", 0.8333, 0.3333, 0.554], ["C", 0.0, 0.6667, 0.554], ["C", 0.0, 0.1667, 0.554], ["Si", 0.1667, 0.5, 0.5108], ["Si", 0.3333, 0.8333, 0.5108], ["Si", 0.1667, 1.0, 0.5108], ["Si", 0.3333, 0.3333, 0.5108], ["Si", 0.5, 0.6667, 0.5108], ["Si", 0.5, 0.1667, 0.5108], ["Si", 0.6667, 0.5, 0.5108], ["Si", 0.8333, 0.8333, 0.5108], ["Si", 0.6667, 1.0, 0.5108], ["Si", 0.8333, 0.3333, 0.5108], ["Si", 0.0, 0.6667, 0.5108], ["Si", 0.0, 0.1667, 0.5108], ["C", 0.1667, 0.6667, 0.4964], ["C", 0.3333, 0.0, 0.4964], ["C", 0.1667, 0.1667, 0.4964], ["C", 0.3333, 0.5, 0.4964], ["C", 0.5, 0.8333, 0.4964], ["C", 0.5, 0.3333, 0.4964], ["C", 0.6667, 0.6667, 0.4964], ["C", 0.8333, 0.0, 0.4964], ["C", 0.6667, 0.1667, 0.4964], ["C", 0.8333, 0.5, 0.4964], ["C", 0.0, 0.8333, 0.4964], ["C", 0.0, 0.3333, 0.4964], ["Si", 0.1667, 0.6667, 0.4533], ["Si", 0.3333, 0.0, 0.4533], ["Si", 0.1667, 0.1667, 0.4533], ["Si", 0.3333, 0.5, 0.4533], ["Si", 0.5, 0.8333, 0.4533], ["Si", 0.5, 0.3333, 0.4533], ["Si", 0.6667, 0.6667, 0.4533], ["Si", 0.8333, 0.0, 0.4533], ["Si", 0.6667, 0.1667, 0.4533], ["Si", 0.8333, 0.5, 0.4533], ["Si", 0.0, 0.8333, 0.4533], ["Si", 0.0, 0.3333, 0.4533], ["C", 1.0, 0.5, 0.439], ["C", 0.1667, 0.8333, 0.439], ["C", 0.0, 0.0, 0.439], ["C", 0.1667, 0.3333, 0.439], ["C", 0.3333, 0.6667, 0.439], ["C", 0.3333, 0.1667, 0.439], ["C", 0.5, 0.5, 0.439], ["C", 0.6667, 0.8333, 0.439], ["C", 0.5, 1.0, 0.439], ["C", 0.6667, 0.3333, 0.439], ["C", 0.8333, 0.6667, 0.439], ["C", 0.8333, 0.1667, 0.439], ["Si", 1.0, 0.5, 0.3958], ["Si", 0.1667, 0.8333, 0.3958], ["Si", 0.0, 0.0, 0.3958], ["Si", 0.1667, 0.3333, 0.3958], ["Si", 0.3333, 0.6667, 0.3958], ["Si", 0.3333, 0.1667, 0.3958], ["Si", 0.5, 0.5, 0.3958], ["Si", 0.6667, 0.8333, 0.3958], ["Si", 0.5, 1.0, 0.3958], ["Si", 0.6667, 0.3333, 0.3958], ["Si", 0.8333, 0.6667, 0.3958], ["Si", 0.8333, 0.1667, 0.3958], ["C", 0.1667, 0.6667, 0.3814], ["C", 0.3333, 0.0, 0.3814], ["C", 0.1667, 0.1667, 0.3814], ["C", 0.3333, 0.5, 0.3814], ["C", 0.5, 0.8333, 0.3814], ["C", 0.5, 0.3333, 0.3814], ["C", 0.6667, 0.6667, 0.3814], ["C", 0.8333, 0.0, 0.3814], ["C", 0.6667, 0.1667, 0.3814], ["C", 0.8333, 0.5, 0.3814], ["C", 0.0, 0.8333, 0.3814], ["C", 0.0, 0.3333, 0.3814], ["H", 0.1667, 0.6667, 0.357], ["H", 0.3333, 0.0, 0.357], ["H", 0.1667, 0.1667, 0.357], ["H", 0.3333, 0.5, 0.357], ["H", 0.5, 0.8333, 0.357], ["H", 0.5, 0.3333, 0.357], ["H", 0.6667, 0.6667, 0.357], ["H", 0.8333, 0.0, 0.357], ["H", 0.6667, 0.1667, 0.357], ["H", 0.8333, 0.5, 0.357], ["H", 0.0, 0.8333, 0.357], ["H", 0.0, 0.3333, 0.357], ["Si", 0.9981, 0.4997, 0.998], ["Si", 0.1696, 0.8331, 0.9989], ["Si", 0.0001, 0.0009, 0.9996], ["Si", 0.1655, 0.3322, 0.0003], ["Si", 0.3304, 0.663, 0.9996], ["Si", 0.3334, 0.167, 1.0], ["Si", 0.5011, 0.5028, 0.0007], ["Si", 0.6681, 0.8355, 0.001], ["Si", 0.503, 0.0006, 0.0018], ["Si", 0.6646, 0.3307, 0.9989], ["Si", 0.8318, 0.6665, 0.9995], ["Si", 0.8341, 0.1665, 0.9986], ["C", 0.1651, 0.6647, 0.0136], ["C", 0.3345, 0.0005, 0.0143], ["C", 0.167, 0.1667, 0.0142], ["C", 0.3325, 0.4987, 0.0143], ["C", 0.4983, 0.8305, 0.0141], ["C", 0.5006, 0.3349, 0.0137], ["C", 0.6669, 0.6684, 0.0148], ["C", 0.8339, 0.0014, 0.0143], ["C", 0.6694, 0.168, 0.0145], ["C", 0.8318, 0.4988, 0.0131], ["C", 0.0014, 0.8335, 0.0129], ["C", 0.9994, 0.3336, 0.0133], ["Si", 0.166, 0.6659, 0.057], ["Si", 0.3331, 0.9999, 0.0574], ["Si", 0.1667, 0.1665, 0.0573], ["Si", 0.333, 0.4996, 0.0575], ["Si", 0.4993, 0.8323, 0.0575], ["Si", 0.5004, 0.3337, 0.0572], ["Si", 0.6667, 0.6669, 0.0576], ["Si", 0.8334, 0.0006, 0.0574], ["Si", 0.6679, 0.1674, 0.0574], ["Si", 0.833, 0.4995, 0.0568], ["Si", 0.0004, 0.8333, 0.0568], ["Si", 0.9995, 0.3333, 0.0569], ["C", 0.1667, 0.5, 0.0717], ["C", 0.3333, 0.8333, 0.0717], ["C", 0.1667, 1.0, 0.0717], ["C", 0.3333, 0.3333, 0.0717], ["C", 0.5, 0.6667, 0.0717], ["C", 0.5, 0.1667, 0.0717], ["C", 0.6667, 0.5, 0.0717], ["C", 0.8333, 0.8333, 0.0717], ["C", 0.6667, 1.0, 0.0717], ["C", 0.8333, 0.3333, 0.0717], ["C", 0.0, 0.6667, 0.0717], ["C", 0.0, 0.1667, 0.0717], ["Si", 0.1667, 0.5, 0.115], ["Si", 0.3333, 0.8333, 0.115], ["Si", 0.1667, 1.0, 0.115], ["Si", 0.3333, 0.3333, 0.115], ["Si", 0.5, 0.6667, 0.115], ["Si", 0.5, 0.1667, 0.115], ["Si", 0.6667, 0.5, 0.115], ["Si", 0.8333, 0.8333, 0.115], ["Si", 0.6667, 1.0, 0.115], ["Si", 0.8333, 0.3333, 0.115], ["Si", 0.0, 0.6667, 0.115], ["Si", 0.0, 0.1667, 0.115], ["C", 0.1667, 0.6667, 0.1294], ["C", 0.3333, 0.0, 0.1294], ["C", 0.1667, 0.1667, 0.1294], ["C", 0.3333, 0.5, 0.1294], ["C", 0.5, 0.8333, 0.1294], ["C", 0.5, 0.3333, 0.1294], ["C", 0.6667, 0.6667, 0.1294], ["C", 0.8333, 0.0, 0.1294], ["C", 0.6667, 0.1667, 0.1294], ["C", 0.8333, 0.5, 0.1294], ["C", 0.0, 0.8333, 0.1294], ["C", 0.0, 0.3333, 0.1294], ["Si", 0.1667, 0.6667, 0.1725], ["Si", 0.3333, 0.0, 0.1725], ["Si", 0.1667, 0.1667, 0.1725], ["Si", 0.3333, 0.5, 0.1725], ["Si", 0.5, 0.8333, 0.1725], ["Si", 0.5, 0.3333, 0.1725], ["Si", 0.6667, 0.6667, 0.1725], ["Si", 0.8333, 0.0, 0.1725], ["Si", 0.6667, 0.1667, 0.1725], ["Si", 0.8333, 0.5, 0.1725], ["Si", 0.0, 0.8333, 0.1725], ["Si", 0.0, 0.3333, 0.1725], ["C", 1.0, 0.5, 0.1867], ["C", 0.1667, 0.8333, 0.1867], ["C", 0.0, 0.0, 0.1867], ["C", 0.1667, 0.3333, 0.1867], ["C", 0.3333, 0.6667, 0.1867], ["C", 0.3333, 0.1667, 0.1867], ["C", 0.5, 0.5, 0.1867], ["C", 0.6667, 0.8333, 0.1867], ["C", 0.5, 1.0, 0.1867], ["C", 0.6667, 0.3333, 0.1867], ["C", 0.8333, 0.6667, 0.1867], ["C", 0.8333, 0.1667, 0.1867], ["Si", 1.0, 0.5, 0.23], ["Si", 0.1667, 0.8333, 0.23], ["Si", 0.0, 0.0, 0.23], ["Si", 0.1667, 0.3333, 0.23], ["Si", 0.3333, 0.6667, 0.23], ["Si", 0.3333, 0.1667, 0.23], ["Si", 0.5, 0.5, 0.23], ["Si", 0.6667, 0.8333, 0.23], ["Si", 0.5, 1.0, 0.23], ["Si", 0.6667, 0.3333, 0.23], ["Si", 0.8333, 0.6667, 0.23], ["Si", 0.8333, 0.1667, 0.23], ["C", 0.1667, 0.6667, 0.2444], ["C", 0.3333, 0.0, 0.2444], ["C", 0.1667, 0.1667, 0.2444], ["C", 0.3333, 0.5, 0.2444], ["C", 0.5, 0.8333, 0.2444], ["C", 0.5, 0.3333, 0.2444], ["C", 0.6667, 0.6667, 0.2444], ["C", 0.8333, 0.0, 0.2444], ["C", 0.6667, 0.1667, 0.2444], ["C", 0.8333, 0.5, 0.2444], ["C", 0.0, 0.8333, 0.2444], ["C", 0.0, 0.3333, 0.2444], ["H", 0.1667, 0.6667, 0.2688], ["H", 0.3333, 0.0, 0.2688], ["H", 0.1667, 0.1667, 0.2688], ["H", 0.3333, 0.5, 0.2688], ["H", 0.5, 0.8333, 0.2688], ["H", 0.5, 0.3333, 0.2688], ["H", 0.6667, 0.6667, 0.2688], ["H", 0.8333, 0.0, 0.2688], ["H", 0.6667, 0.1667, 0.2688], ["H", 0.8333, 0.5, 0.2688], ["H", 0.0, 0.8333, 0.2688], ["H", 0.0, 0.3333, 0.2688], ["O", 0.0012, 0.0055, 0.6632], ["O", 0.1577, 0.9919, 0.8443], ["O", 0.682, 0.091, 0.778], ["Zr", 0.0084, 0.1458, 0.6935], ["O", 0.6547, 0.1627, 0.9133], ["O", 0.7591, 0.4424, 0.8997], ["Hf", 0.4323, 0.6397, 0.8661], ["O", 0.1041, 0.7359, 0.8957], ["O", 0.3411, 0.2462, 0.7816], ["Zr", 0.0142, 0.1506, 0.9298], ["O", 0.1896, 0.181, 0.7162], ["Zr", 0.2899, 0.0456, 0.7015], ["O", 0.3305, 0.5064, 0.7182], ["O", 0.8282, 0.0318, 0.905], ["Zr", 0.4765, 0.1032, 0.7681], ["O", 0.8747, 0.7201, 0.8452], ["O", 0.5825, 0.6067, 0.8413], ["O", 0.8515, 0.5172, 0.7183], ["O", 0.5348, 0.7865, 0.7245], ["Zr", 0.5351, 0.6287, 0.6942], ["O", 0.4145, 0.868, 0.7785], ["O", 0.6501, 0.8265, 0.6666], ["O", 0.6546, 0.3117, 0.9611], ["O", 0.9602, 0.3011, 0.9031], ["O", 0.2488, 0.9811, 0.7759], ["O", 0.0607, 0.2324, 0.7803], ["Zr", 0.5949, 0.961, 0.8184], ["O", 0.9891, 0.4946, 0.9603], ["Zr", 0.1506, 0.0822, 0.8018], ["O", 0.7203, 0.5996, 0.7891], ["O", 0.5229, 0.5236, 0.9017], ["O", 0.4243, 0.504, 0.7769], ["O", 0.9972, 0.329, 0.7136], ["O", 0.4933, 0.4922, 0.6612], ["O", 0.1044, 0.8737, 0.721], ["O", 0.0033, 0.6777, 0.7762], ["Zr", 0.1951, 0.7793, 0.7594], ["O", 0.1664, 0.3327, 0.9622], ["Zr", 0.6027, 0.9776, 0.7018], ["Zr", 0.1216, 0.4167, 0.8071], ["O", 0.8376, 0.1663, 0.9602], ["O", 0.831, 0.1717, 0.6649], ["O", 0.0015, 0.5083, 0.6646], ["O", 0.322, 0.6466, 0.9616], ["O", 0.8232, 0.7357, 0.901], ["O", 0.8328, 0.0395, 0.7207], ["O", 0.4119, 0.9216, 0.9147], ["Zr", 0.8178, 0.5024, 0.7653], ["O", 0.6113, 0.7969, 0.7928], ["O", 0.5082, 0.9992, 0.6641], ["Zr", 0.551, 0.2024, 0.8556], ["O", 0.915, 0.384, 0.7728], ["O", 0.8126, 0.6639, 0.9628], ["O", 0.3956, 0.276, 0.8398], ["Zr", 0.6375, 0.9668, 0.9275], ["O", 0.3333, 0.6468, 0.6641], ["Hf", 0.1756, 0.5089, 0.6937], ["Zr", 0.5218, 0.4238, 0.8062], ["O", 0.2172, 0.3011, 0.9068], ["O", 0.1861, 0.8298, 0.9619], ["O", 0.6887, 0.1251, 0.8532], ["O", 0.9599, 0.3518, 0.8353], ["O", 0.4375, 0.2048, 0.7289], ["O", 0.3345, 0.156, 0.6629], ["O", 0.7904, 0.9706, 0.8346], ["Zr", 0.707, 0.5584, 0.8718], ["O", 0.1482, 0.3329, 0.6637], ["O", 0.6941, 0.1826, 0.7218], ["O", 0.2832, 0.5005, 0.8377], ["O", 0.0913, 0.1954, 0.8408], ["O", 0.6125, 0.3298, 0.7775], ["Zr", 0.0229, 0.8445, 0.8777], ["O", 0.5743, 0.5167, 0.7238], ["O", 0.9996, 0.0159, 0.9627], ["O", 0.8476, 0.6762, 0.6638], ["Zr", 0.8364, 0.3553, 0.9287], ["O", 0.17, 0.8404, 0.6638], ["Zr", 0.6777, 0.6849, 0.9342], ["Zr", 0.4671, 0.1303, 0.9344], ["O", 0.6686, 0.4023, 0.8397], ["O", 0.1537, 0.6567, 0.7169], ["Zr", 0.2392, 0.7415, 0.9272], ["Zr", 0.8967, 0.1749, 0.8604], ["Zr", 0.0072, 0.706, 0.6934], ["O", 0.6713, 0.841, 0.9629], ["O", 0.4084, 0.1661, 0.892], ["Zr", 0.3771, 0.3519, 0.7396], ["O", 0.4112, 0.9618, 0.7234], ["O", 0.3418, 0.1676, 0.9626], ["O", 0.2859, 0.5934, 0.9028], ["O", 0.6753, 0.3342, 0.6621], ["Hf", 0.4412, 0.6958, 0.7657], ["Zr", 0.3302, 0.4785, 0.9326], ["Zr", 0.8098, 0.339, 0.6925], ["O", 0.4839, 0.0867, 0.8173], ["Zr", 0.2378, 0.1895, 0.8714], ["O", 0.571, 0.7764, 0.9079], ["Zr", 0.7881, 0.7933, 0.8115], ["Zr", 0.8723, 0.1914, 0.7571], ["O", 0.9602, 0.9325, 0.7887], ["O", 0.502, 0.519, 0.9625], ["O", 0.4587, 0.8134, 0.8475], ["O", 0.224, 0.6, 0.7771], ["O", 0.0775, 0.0313, 0.8999], ["O", 0.5172, 0.0047, 0.9646]]}, "definitions": "The barrier for holes is the channel's valence edge less the insulator's, and that for electrons is the insulator's conduction edge less the channel's. By our own rule, the glass's valence edge passes over one filled level for every 20 anions, which in oxides usually puts it 0.2 to 0.7 eV under the highest, and with nitrogen can put it further. Its conduction edge passes over up to as many empty levels that are spread over fewer than ten atoms.", "run_times": ["r²SCAN and HSE06 on the channel's crystal (8 atoms): 8 s on 16 vCPUs (Intel Xeon).", "melt, quench and vibrations of the glass with PET-MAD, 6 runs (99 atoms): 2,124 to 2,845 s each on 4 vCPUs (AMD EPYC).", "r²SCAN relaxation of the glass in the DFT code, 6 runs (99 atoms): 138 to 307 s each on 16 vCPUs (AMD EPYC).", "levels of the glass in the DFT code, once with HSE06 and twice with dielectric-dependent PBE0, 6 runs (99 atoms): 221 to 571 s each on 16 vCPUs (AMD EPYC, Intel Xeon).", "melt and quench of the insulator on the channel with PET-MAD, 10 runs (273 atoms): 1,238 to 2,720 s each on 16 vCPUs (AMD EPYC).", "r²SCAN relaxation of the stack in the DFT code, 10 runs (369 atoms): 180 to 491 s each on 16 vCPUs (AMD EPYC)."]}